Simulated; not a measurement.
{"material": "amorphous Si₇₄H₂₆ at 1.986 g/cm³", "nominal_atomic_percent": {"H": 26.0, "Si": 74.0}, "how_its_cells_were_made": "Learned potentials (NEPs) cooled 6 melts of about 123 atoms (starting temperature 2000 to 2300 K) at 4.5 to 280 K/ps, at the stated density. Of several coolings of each, the amorphous one of lowest energy was annealed by the learned potential PET-MAD. The amorphous ones were 6 from NEP89. VASP, in r²SCAN+rVV10 without spin, then relaxed each glass's atoms at 0 K. Springs hindered gas molecules from forming while it was hot. The density is an input. So fast a quench leaves far more dangling bonds than a real film has, and the composition may really crystallise or unmix.", "cell": "Number 3 of 6. One cell's values scatter about the glass's.", "atoms_in_the_cell": {"H": 32, "Si": 91}, "structure": {"method": "A learned potential's quench, last relaxed in r²SCAN+rVV10 by our DFT code.", "cubic_cell_side_angstrom": 12.934, "positions_angstrom": {"H": [[10.59, 2.73, 2.62], [4.32, 5.24, 2.28], [11.98, 2.73, 11.65], [9.54, 6.8, 12.4], [10.5, 12.11, 11.4], [8.84, 5.78, 3.52], [8.14, 10.52, 9.04], [0.21, 9.75, 12.21], [9.38, 11.59, 8.24], [10.7, 5.66, 7.66], [11.7, 6.21, 9.77], [8.59, 7.38, 9.2], [8.78, 1.43, 1.13], [11.78, 7.6, 7.39], [9.17, 9.95, 6.17], [8.37, 3.99, 1.97], [11.31, 6.1, 1.4], [10.86, 10.8, 0.2], [9.85, 7.5, 2.74], [7.58, 8.57, 11.42], [9.86, 9.89, 11.11], [8.18, 12.7, 11.08], [6.83, 10.32, 6.18], [12.19, 3.42, 1.77], [9.78, 8.69, 0.25], [0.17, 8.33, 9.62], [2.5, 6.07, 2.2], [1.17, 12.61, 11.34], [11.08, 1.88, 0.59], [11.8, 10.73, 9.05], [10.95, 12.62, 1.64], [12.66, 6.74, 11.92]], "Si": [[1.7, 4.08, 11.05], [1.38, 1.5, 0.49], [7.78, 6.27, 9.8], [6.51, 1.44, 2.55], [7.36, 9.11, 2.04], [3.0, 12.77, 3.36], [9.47, 8.89, 3.14], [3.65, 2.11, 0.7], [1.38, 9.19, 0.05], [12.86, 9.42, 5.02], [2.52, 7.56, 7.48], [6.24, 6.48, 0.15], [3.36, 4.21, 12.69], [0.38, 2.13, 11.31], [9.56, 0.31, 11.2], [9.86, 3.55, 9.61], [2.08, 6.54, 5.39], [5.4, 12.07, 8.9], [12.87, 11.61, 8.5], [2.61, 11.1, 0.48], [12.89, 11.45, 6.11], [11.34, 12.65, 4.79], [11.7, 9.8, 2.97], [4.18, 5.52, 5.66], [1.85, 1.49, 5.95], [6.93, 0.73, 8.14], [5.34, 4.82, 11.66], [9.99, 2.85, 3.97], [10.3, 1.3, 9.23], [9.65, 5.04, 4.54], [6.71, 10.15, 9.21], [6.28, 12.7, 0.87], [6.92, 3.51, 4.92], [0.48, 8.46, 2.08], [11.45, 7.86, 5.96], [8.34, 5.97, 12.09], [4.04, 2.39, 8.85], [5.37, 1.22, 12.24], [2.14, 12.17, 5.56], [11.47, 5.1, 8.81], [7.02, 3.79, 2.56], [12.45, 6.36, 2.34], [5.49, 6.7, 9.63], [4.22, 1.86, 3.06], [4.46, 11.57, 1.9], [4.14, 9.1, 6.74], [0.46, 4.26, 7.74], [6.71, 2.93, 11.38], [3.53, 11.28, 7.33], [0.02, 2.05, 7.3], [1.64, 8.51, 9.44], [11.95, 12.07, 2.6], [2.03, 10.8, 9.18], [4.02, 1.84, 6.59], [8.01, 4.36, 8.45], [12.59, 0.89, 9.28], [4.91, 7.85, 11.63], [5.79, 10.27, 3.33], [6.37, 2.8, 9.08], [7.54, 10.74, 0.34], [2.52, 4.19, 8.9], [6.06, 8.34, 7.85], [11.73, 6.02, 4.58], [1.48, 5.35, 1.39], [2.5, 11.96, 11.16], [6.82, 11.44, 5.18], [8.91, 3.68, 11.8], [0.8, 2.79, 4.3], [8.04, 5.1, 6.23], [3.96, 5.82, 8.05], [7.32, 7.35, 6.03], [9.71, 10.05, 12.58], [0.54, 4.82, 5.47], [9.09, 0.01, 7.68], [1.2, 12.53, 1.81], [9.27, 8.62, 5.48], [4.23, 8.89, 4.41], [8.96, 12.61, 5.35], [4.61, 3.33, 4.94], [2.53, 7.77, 11.53], [5.45, 12.93, 6.48], [8.08, 1.57, 4.33], [9.7, 1.84, 0.04], [0.72, 3.2, 1.96], [5.6, 6.96, 4.4], [6.48, 9.61, 11.47], [4.14, 0.5, 10.37], [1.04, 6.03, 12.12], [11.72, 1.95, 5.26], [5.73, 5.73, 2.32], [1.88, 8.44, 4.01]]}}, "density": {"method": "It's an input.", "g_per_cm3": 1.99}, "pressure": {"method": "The static pressure at that density, in r²SCAN+rVV10 by our DFT code.", "known_error": "It was within 1.5 GPa of VASP's in 19 films. It depends on the quench, and isn't a prediction of a deposited film's stress.", "gpa": 0.4}, "thermal_conductivity": {"method": "Calculated by the harmonic theory of Allen and Feldman, in r²SCAN+rVV10 without spin, by our plane-wave PAW DFT code. That relaxed the cell's atoms again at its volume, to 0.003 eV/Å, and found its force constants by perturbation theory, at 500 eV and the k-point (¼, ¼, ¼). They were interpolated to 4×4×4 wavevectors. The long-ranged forces of the Born charges are left out in this cell, where the filled and empty levels at that k-point, which may be a defect's, lie within 0.5 eV, and the levels there are smeared by 0.05 eV. A mode's diffusivity sums its couplings to the others by the heat flux, and we gave that sum's delta function a Gaussian's standard deviation of 1.1 meV, which is four spacings of the lower half of the modes. The modes have Bose–Einstein statistics, and the structure is frozen at every temperature. Anharmonicity, the long free paths of sound waves, any electrons' heat and a film's interfaces are left out.", "known_error": "It failed its check, and can read far too low. For 17 films of silicon nitride, silicon and carbon at room temperature, it gave a median 0.7 of the measured value, and 0.4 to 1.0 for eight in ten. It told them apart no better than one constant does. Hydrogenated silicon came out at a third of the measured value, and a bulk diamond-like carbon at under a tenth. Three carbon films read 0.8 to 1.5 at room temperature, and 0.4 to 0.9 at 100 K.", "at_300_k_w_per_m_k": 0.519, "along_x_y_and_z_at_300_k_w_per_m_k": [0.494, 0.501, 0.56], "by_temperature_w_per_m_k": {"100 K": 0.322, "150 K": 0.412, "200 K": 0.465, "250 K": 0.498, "300 K": 0.519, "400 K": 0.542, "500 K": 0.554, "600 K": 0.561}}, "run_times": ["r²SCAN+rVV10 relaxation, perturbation theory and Allen–Feldman sums in our DFT code (123 atoms): 1,740 s on 16 vCPUs (AMD EPYC)."]}